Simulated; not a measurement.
{"formula": "HfTiCu3", "space_group": "P4/nmm", "property": "orbital make-up of the electronic states", "method": {"name": "r²SCAN, with Löwdin's projections of the states", "program": "our DFT code", "known_error": "In our tests on 61 crystals, our DFT code and VASP agreed within 0.05 eV on a centre and 1 point on a share nine times in ten, but another choice of orbitals often changes a share by 10 to 60% of itself, and typically moves a centre by 0.1 eV, or by 0.3 for an early metal's d and 0.7 for a metal's p."}, "notes": ["Our DFT code projects the states on free atoms' orbitals, made orthogonal by Löwdin's method, and our own script averages over energy, so counts and shares are approximate.", "A shell's centre is the mean energy of the middle 80% of its filled states, over all its element's atoms, and its marks are the means around their 10% and 90% points. Its count includes its share of the bonds, so a formally empty shell has one too.", "Energies are from the Fermi level, and states are counted down to −12 eV, or −17 for Hf 5d and Ti 3d. A shell may have gaps between its marks, so its centre is a mean and needn't be a level. Weight in a distant band can pull a mark far out, and the centre too.", "Densities of states are of both spins, and are converged to about 5%, except beside narrow peaks and in dips. Those at the Fermi level are averaged over about 0.1 eV, so beside a steep edge they take in its tail.", "The rest of the states lies in shells that aren't named, such as most elements' outer s, or in no orbital, as between the atoms. Most metals' empty p shells aren't projected on, so their neighbours' counts and shares take in part of that weight.", "These states are calculated without spin–orbit coupling, which would split Hf 5d."], "caution": "The crystal's structure or ground state is in some doubt; see the notes after the results.", "structure": {"origin_choice": 2, "cell": {"a": 3.197, "c": 14.257}, "sites": [["Hf", "2c", 0.25, 0.25, 0.1506], ["Ti", "2c", 0.25, 0.25, 0.5583], ["Cu", "2c", 0.25, 0.25, 0.3437], ["Cu", "2c", 0.25, 0.25, 0.743], ["Cu", "2c", 0.25, 0.25, 0.9584]], "relaxed_in": "r²SCAN", "starting_structure": "a calculated one, made by putting other elements into a structure from the Materials Project or the Crystallography Open Database and relaxing it with the learned potential PET-OMat"}, "values": {"filled_shells": {"Hf 5d": {"electrons_per_atom": 3.4, "centre_eV": -2.7, "lower_mark_eV": -5.4, "upper_mark_eV": -0.4}, "Ti 3d": {"electrons_per_atom": 2.9, "centre_eV": -1.43, "lower_mark_eV": -3.9, "upper_mark_eV": -0.4}, "Cu 3d": {"electrons_per_atom": 9.7, "centre_eV": -3.63, "lower_mark_eV": -4.7, "upper_mark_eV": -2.7}}, "states_at_the_fermi_level_per_eV_per_atom": 0.29, "mean_states_per_eV_per_atom_in_ranges_from_the_fermi_level": {"−1.5 to 0 eV": 0.6, "−0.3 to 0 eV": 0.39, "0 to 0.3 eV": 0.32, "0 to 1.5 eV": 0.69}, "shares_at_the_fermi_level_percent": {"Hf 5d": 35, "Ti 3d": 33, "Cu 3d": 9, "the rest": 23}, "states_at_the_fermi_level_per_eV_per_atom_of_its_element": {"Hf 5d": 0.51, "Ti 3d": 0.47, "Cu 3d": 0.042}}, "ground_state": {"method": "r²SCAN", "program": "our DFT code", "energy_above_hull_meV_per_atom": 34, "magnetic_order": "antiferromagnetic", "kind_of_order_is_decided_in_this_method": false}, "notes_on_the_results": {"notes": ["Within 1.5 eV of the Fermi level the density of states, per eV and atom and averaged over about 0.1 eV, is highest (1.12) at +0.95 eV. Within 1.5 eV of the Fermi level it is lowest (0.27) at +0.05 eV.", "The remaining notes are on the crystal's structure and ground state.", "The magnetic order is undecided, since the lowest states are too close to rank with confidence. Only some starts reach its moments, and DFT often gives such a metal moments that the real one lacks, so this one's may not be real."]}, "run_times": {"this_property": ["Our DFT code, r²SCAN single point with density of states (10 atoms, 363 k-points, 2,205-point k-mesh for the density of states, spin-polarised): 1.7 min on 16 vCPUs (AMD EPYC)."]}}